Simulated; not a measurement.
{"formula": "Zr9Pt11", "space_group": "I4/m", "property": "surface energy and work function", "of": {"face": "(3 2 1)", "terminations": ["Zr2Pt2, with Zr2Pt2 at 0.43 Å and Zr at 0.70 Å beneath it as cut", "Pt, with Pt at 0.48 Å and Pt at 0.95 Å beneath it as cut"]}, "method": {"name": "r²SCAN on a slab", "program": "dft", "known_error": "In our r²SCAN tests, work functions were 0.2 eV too low on average and up to 0.7 (37 faces of 16 crystals), and five elements' mean surface energies within 21% of measurement; compounds' are untested."}, "notes": ["The surface stress is rough: in our test on one face of a metal, it went from 0.8 to 1.9 N/m with the mesh and the thickness.", "The cut parts a slightly buckled plane of atoms, and a face that ends in the whole plane can have very different values.", "The slab's two sides differ, so its energy and stress are their means, and any pair of numbers is in the order of the terminations.", "The slab is bare and stoichiometric. A learned potential (PET-OMat) chose its cut and starting positions, from which r²SCAN relaxed it, with its middle held. A reconstruction may have been missed, and no other thickness was tried.", "The values leave out spin–orbit coupling."], "caution": "Some of these results are doubtful; see the notes after them.", "values": {"mean_surface_energy_J_per_m2": 1.6, "work_function_eV": [3.76, 4.13], "mean_tensile_surface_stress_averaged_over_directions_N_per_m": 1.0, "outer_atoms_move_out_from_slab_middle_A": [{"Pt": {"least": -0.43, "greatest": -0.14}, "Zr": {"least": -0.41, "greatest": -0.29}}, {"Pt": -0.13}]}, "structure": {"cell": {"a": 10.433, "c": 6.813}, "sites": [["Zr", "2a", 0, 0, 0], ["Zr", "8h", 0.0951, 0.3076, 0], ["Zr", "8h", 0.2492, 0.5819, 0], ["Pt", "2b", 0, 0, 0.5], ["Pt", "4d", 0, 0.5, 0.25], ["Pt", "16i", 0.115, 0.7708, 0.2086]], "relaxed_in": "r²SCAN", "starting_structure": "a calculated one from the Materials Project", "slab": {"atoms": 80, "thickness_A": 10.7, "surface_cell": {"a": 8.13, "b": 17.16, "gamma": 86.7}}}, "ground_state": {"method": "r²SCAN", "program": "dft", "energy_above_hull_meV_per_atom": 98, "magnetic_order": "none"}, "notes_on_the_results": {"notes": ["Relaxed in the learned potential, the crystal itself gains a little by distorting, which may have lowered this surface energy by up to 0.11 J/m².", "The cut breaks 28.7 Zr–Pt (2.74 to 3.41 Å), 10.8 Pt–Pt (2.84 to 3.41 Å) and 10.1 Zr–Zr (3.28 to 3.46 Å) bonds per nm², for the two new faces together.", "Another cut of this face gives 1.58 J/m², as the mean of its two sides."]}, "run_times": {"this_property": ["The learned potential PET-OMat, first guess at the structure, which DFT may not use (20 atoms): 10 s on 4 vCPUs (AMD EPYC).", "The learned potential PET-OMat, screening and relaxations of candidate slabs, 4 runs (at most 112 atoms): from 1.9 min (1 face) to 9.2 min (14 faces) on 16 vCPUs (AMD EPYC), summing to 17 min.", "r²SCAN relaxation in a fixed cell, 7 runs (cell with vacuum): from 9.5 min (40 atoms, 24 k-points, 5 steps) to 3.5 h (80 atoms, 15 k-points, 12 steps) on 16 vCPUs, summing to 6.9 h.", "r²SCAN single point, 4 runs: from 4.2 min (40 atoms, 336 k-points) to 13 min (80 atoms, 28 k-points, cell with vacuum) on 32 vCPUs, summing to 29 min.", "r²SCAN single point, 7 runs: from 2.8 min (20 atoms, 700 k-points) to 6.9 min (40 atoms, 49 k-points, cell with vacuum) on 16 vCPUs, summing to 27 min.", "Together these used 138 vCPU-hours.", "These runs were for 7 cuts of its faces together."]}}